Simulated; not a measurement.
{"formula": "RhPaTiO6", "space_group": "P4_2nm", "property": "Bader charges", "method": {"name": "r²SCAN, with Bader's analysis of the density", "program": "our DFT code", "known_error": "In our tests on over 100 crystals, our DFT code's and VASP's mean charges of an element differed by 0.01 e in the median, and by about 0.3 e at most, in perchlorates, where our DFT code's match a calculation with all the electrons."}, "notes": ["A Bader charge is not an oxidation state: in a salt it's usually smaller, and in an alloy it also counts how the atoms share the space.", "Our own script averages the atoms' charges, and gives any maximum of the density on a bond between two like atoms of a non-metal or metalloid to those atoms.", "The values leave out spin–orbit coupling.", "The remaining notes are on the crystal's structure and ground state.", "Few compounds of Pa have been made, so a missing competing phase is likelier than usual.", "Where empty 5f levels set the gap, that in r²SCAN can be far narrower than a hybrid functional's, and we haven't tested it against measurement."], "structure": {"cell": {"a": 4.774, "c": 9.536}, "sites": [["Rh", "2a", 0, 0, 0], ["Pa", "2a", 0, 0, 0.3275], ["Ti", "2a", 0, 0, 0.6621], ["O", "4c", 0.1801, 0.1801, 0.8279], ["O", "4c", 0.196, 0.196, 0.513], ["O", "4c", 0.2075, 0.2075, 0.1561]], "relaxed_in": "r²SCAN", "starting_structure": "a calculated one from the Alexandria database"}, "values": {"mean_charges_e": {"Rh": 1.46, "Pa": 2.99, "Ti": 2.34, "O": -1.13}, "mean_basin_volumes_Å3": {"Rh": 12.0, "Pa": 15.5, "Ti": 7.0, "O": 12.4}}, "ground_state": {"method": "r²SCAN", "program": "our DFT code", "energy_above_hull_meV_per_atom": 57, "magnetic_order": "none"}, "run_times": {"this_property": ["Our DFT code, r²SCAN single point with Bader charges (18 atoms, 192 k-points): 53 s on 4 vCPUs (Intel Xeon)."]}}